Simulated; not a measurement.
{"formula": "HoFe2B2", "space_group": "I4/mmm", "property": "orbital make-up of the electronic states", "method": {"name": "r²SCAN, with Löwdin's projections of the states", "program": "our DFT code", "known_error": "In our tests on 61 crystals, our DFT code and VASP agreed within 0.05 eV on a centre and 1 point on a share nine times in ten, but another choice of orbitals often changes a share by 10 to 60% of itself, and typically moves a centre by 0.1 eV, or by 0.3 for an early metal's d and 0.7 for a metal's p."}, "notes": ["Our DFT code projects the states on free atoms' orbitals, made orthogonal by Löwdin's method, and our own script averages over energy, so counts and shares are approximate.", "A shell's centre is the mean energy of the middle 80% of its filled states, over all its element's atoms, and its marks are the means around their 10% and 90% points. Its count includes its share of the bonds, so a formally empty shell has one too.", "Energies are from the Fermi level, and states are counted down to −12 eV, or −17 for Ho 5d and B 2p. A shell may have gaps between its marks, so its centre is a mean and needn't be a level. Weight in a distant band can pull a mark far out, and the centre too.", "Densities of states are of both spins, and are converged to about 5%, except beside narrow peaks and in dips. Those at the Fermi level are averaged over about 0.1 eV, so beside a steep edge they take in its tail.", "The rest of the states lies in shells that aren't named, such as most elements' outer s, or in no orbital, as between the atoms. Most metals' empty p shells aren't projected on, so their neighbours' counts and shares take in part of that weight.", "The d shell of Ho is wide enough to take in part of the neighbours' states, so its weight in the filled states and at the Fermi level can be too high.", "The remaining notes are on the crystal's structure and ground state.", "Ho is calculated as trivalent, with its 4f electrons held in the core, so their moment and levels are left out. Its PAW file is pslibrary's, regenerated with an added f projector that was set by agreement with VASP.", "r²SCAN puts the magnetic metals Cr, Fe and Co too low in energy beside many of their compounds, so one that has been made can seem unstable, most of all where that element is among its competing phases.", "r²SCAN can give a metal moments that are too large, or that the real one lacks, and can choose the wrong order."], "values": {"filled_shells": {"Ho 5d": {"electrons_per_atom": 2.2, "centre_eV": -3.49, "lower_mark_eV": -8.0, "upper_mark_eV": -0.7}, "Fe 3d": {"electrons_per_atom": 6.7, "centre_eV": -2.68, "lower_mark_eV": -4.9, "upper_mark_eV": -0.9}, "B 2p": {"electrons_per_atom": 2.6, "centre_eV": -3.18, "lower_mark_eV": -5.8, "upper_mark_eV": -1.0}}, "states_at_the_fermi_level_per_eV_per_atom": 0.29, "mean_states_per_eV_per_atom_in_ranges_from_the_fermi_level": {"−1.5 to 0 eV": 0.53, "−0.3 to 0 eV": 0.39, "0 to 0.3 eV": 0.31, "0 to 1.5 eV": 0.63}, "shares_at_the_fermi_level_percent": {"Fe 3d": 50, "B 2p": 23, "Ho 5d": 20, "the rest": 8}, "states_at_the_fermi_level_per_eV_per_atom_of_its_element": {"Ho 5d": 0.29, "Fe 3d": 0.36, "B 2p": 0.16}}, "structure": {"cell": {"a": 3.457, "c": 9.667}, "sites": [["Ho", "2a", 0, 0, 0], ["Fe", "4d", 0, 0.5, 0.25], ["B", "4e", 0, 0, 0.3775]], "relaxed_in": "r²SCAN", "starting_structure": "a calculated one from the Materials Project"}, "ground_state": {"method": "r²SCAN", "program": "our DFT code", "energy_above_hull_meV_per_atom": 48, "magnetic_order_without_4f_moments": "ferromagnetic"}, "notes_on_the_results": {"notes": ["Within 1.5 eV of the Fermi level the density of states, per eV and atom and averaged over about 0.1 eV, is highest (1.07) at +1.00 eV. Within 1.5 eV of the Fermi level it is lowest (0.28) at +0.05 eV."]}, "run_times": {"this_property": ["Our DFT code, r²SCAN single point with density of states (5 atoms, 11×11×11 k-mesh, 20×20×20 k-mesh for the density of states, spin-polarised): 16 s on 16 vCPUs (AMD EPYC)."]}}